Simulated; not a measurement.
{"formula": "As2S3", "space_group": "P2_1/c", "property": "vacancy", "of": {"defect": "As vacancy", "site": ["As", "4e", 0.3762, 0.179, 0.0129], "charge": 0}, "method": {"name": "r²SCAN+rVV10 supercell, relaxed in a fixed cell", "program": "dft", "known_error": "In 25 pure metals the vacancy's energy was 0.3 eV from the measured one on average and up to 1.1 eV off, and five vacancies other than O's in compounds with a gap were 0.2 to 1.1 eV too low; no alloy or metallic compound was checked, and of magnetic compounds only two oxides, whose O vacancies were 0.3 and 0.9 eV too high."}, "notes": ["It is in a supercell of 60 atoms that repeats every 10.5 Å.", "In the compound the chemical potential of As is at most its element's, and wherever it is lower, the vacancy costs less by as much.", "Only the neutral defect was calculated, though in a crystal with a gap a charged one may cost less.", "An element's sites are numbered in the order in which the structure lists them.", "The remaining notes are on the crystal's structure and ground state.", "The gap in r²SCAN+rVV10 is typically 20 to 30% too narrow, by our tests."], "structure": {"cell": {"a": 4.28, "b": 9.634, "c": 12.196, "beta": 110.07}, "sites": [["As", "4e", 0.0992, 0.3075, 0.2342], ["As", "4e", 0.3762, 0.179, 0.0129], ["S", "4e", 0.0569, 0.7061, 0.1224], ["S", "4e", 0.1672, 0.1028, 0.1517], ["S", "4e", 0.3865, 0.6222, 0.9007]], "relaxed_in": "r²SCAN+rVV10", "starting_structure": "a measured one from the Crystallography Open Database"}, "values": {"formation_energy_with_its_atom_put_in_its_element_eV": 1.54, "the_same_with_no_atom_moved_eV": 3.93, "element_as": "grey As (space group R-3m)", "change_of_net_moment_muB": 1.0}, "ground_state": {"method": "r²SCAN+rVV10", "program": "dft", "energy_above_hull_meV_per_atom": 0, "magnetic_order": "none"}, "notes_on_the_results": {"notes": ["Of the sites that DFT relaxed, the cheapest is As2.", "Relaxing moves the nearest atoms: 3 S by between 1.52 Å inwards and 0.16 Å outwards. The distances that shorten by 0.4 Å or more, to under 3.6 Å, are 1 S–S from 3.45 to 2.06 Å, 1 S–S from 3.30 to 2.09 Å and 1 As–S from 4.60 to 3.24 Å.", "The crystal's gap in r²SCAN+rVV10 is 2.08 eV, and the vacancy leaves 1.0 electrons in it, about 0.6 eV above the valence band, and 1.0 empty states in it, about 1.7 eV above the valence band.", "A learned potential (PET-OMat) gave DFT its first guesses. It also pushed the atoms around this vacancy to look for other minima, and the lowest that it reached in that way led DFT to a higher form. 12 further starting structures for DFT had a new bond between two of the vacancy's anions, or one anion moved into the empty site. One of the second kind gave the lowest form. Such a search can miss a still lower form. Also relaxed: As1 from a starting structure with an anion in the empty site, 0.09 eV higher (its largest move is S's 1.75 Å, its shortest new contact is S–S at 2.06 Å and its highest filled level lies about 0.6 eV above the valence band); As1 from a starting structure with an anion in the empty site, 0.23 eV higher (its largest move is S's 2.02 Å, its shortest new contact is S–S at 2.04 Å and its highest filled level lies about 0.6 eV above the valence band); As2 from its first guess, 0.24 eV higher (its largest move is S's 1.16 Å and its shortest new contact is S–S at 2.05 Å); As1 from the undistorted crystal, 0.27 eV higher; As2 from a starting structure with bonded anions, 0.28 eV higher; As2 from a starting structure with bonded anions, 0.40 eV higher; As1 from its first guess, 0.56 eV higher; As1 from a pushed guess, 0.75 eV higher; As2 from a pushed guess, 0.79 eV higher; As1 from a starting structure with bonded anions, 0.92 eV higher. Part of that comparison is only on the relaxation's coarser k-points."]}, "run_times": {"this_property": ["The learned potential PET-OMat, relaxations of a supercell with a vacancy (59 atoms, 2 defect positions): 1.8 min on 16 vCPUs (AMD EPYC).", "r²SCAN+rVV10 relaxation in a fixed cell, 37 runs (6 k-points): from 35 s (59 atoms, 8 steps) to 2.6 min (59 atoms, spin-polarised, 7 steps) on 16 vCPUs, summing to 51 min.", "r²SCAN+rVV10 single point, 30 runs: from 12 s (20 atoms, 54 k-points) to 4.2 min (59 atoms, 18 k-points, spin-polarised) on 16 vCPUs, summing to 26 min.", "r²SCAN+rVV10 single point, 16 runs: from 13 s (20 atoms, 18 k-points) to 5.2 min (59 atoms, 6 k-points, spin-polarised) on 4 vCPUs, summing to 42 min.", "Together these used 24 vCPU-hours.", "Its runs, timed or not, include those on the perfect crystal, but not any shared ones behind its element's energy."]}}